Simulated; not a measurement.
{"formula": "Sr2Al2O5", "space_group": "Ima2", "property": "quasiparticle band gap", "method": {"name": "G₀W₀ from r²SCAN, without phonons or spin–orbit coupling, but for the values that name the coupling", "program": "dft", "known_error": "In our tests on 25 oxides such as SnO₂, CaO and LaAlO₃, G₀W₀ from r²SCAN missed 12 measured band gaps by 0.4 eV on average, either way, and lay 0.3 above 13 edges of absorption."}, "notes": ["For the gap with spin–orbit coupling, each band edge is moved as the coupling moves it in r²SCAN.", "Excitons absorb light below this gap: by some tens of meV in a covalent semiconductor, by up to several tenths of an eV in an oxide, and by 1 to 4 eV where molecular ions or separate groups, such as NO₂⁻ or VO₄³⁻, hold them.", "The DFT code gives the quasiparticle levels, and our own scripts extrapolate them in plane waves and k-points and interpolate them onto a denser mesh of k-points.", "Coordinates of k are in the reciprocal axes of the conventional cell."], "caution": "Some of these results are doubtful; see the notes after them.", "structure": {"cell": {"a": 14.867, "b": 5.547, "c": 5.423}, "sites": [["Sr", "8c", 0.1116, 0.0122, 0], ["Al", "4a", 0, 0, 0.4963], ["Al", "4b", 0.25, 0.572, 0.0237], ["O", "4b", 0.25, 0.6739, 0.33], ["O", "8c", 0.0072, 0.7478, 0.2474], ["O", "8c", 0.1414, 0.0489, 0.4858]], "relaxed_in": "r²SCAN", "starting_structure": "a calculated one from the Alexandria database"}, "values": {"band_gap_eV": 5.55, "gap_type": "direct, or nearly so", "valence_top_at": "Γ", "conduction_bottom_at": "Γ", "least_direct_gap_eV": 5.55, "numerical_error_eV": 0.11, "quasiparticle_weight_at_valence_top": 0.79, "quasiparticle_weight_at_conduction_bottom": 0.85, "gap_between_the_same_states_in_r²SCAN_eV": 3.57, "gap_between_the_same_states_with_bare_exchange_eV": 12.7, "band_gap_with_spin_orbit_eV": 5.55, "least_direct_gap_with_spin_orbit_eV": 5.55}, "ground_state": {"method": "r²SCAN", "program": "dft", "energy_above_hull_meV_per_atom": 52, "band_gap_eV": 3.57, "magnetic_order": "none"}, "notes_on_the_results": {"notes": ["Other k-points, in another valley or along a flat band, lie so near an edge in energy that whether the gap is direct is too close to tell. Taken at face value, the valence band is about as high at the zone-boundary point k = (1, 0, 0) as at Γ.", "On 32 k-points, with the screening and the empty bands cut off at 100 eV, G₀W₀'s gap is an unconverged 4.92 eV. Extrapolating the mesh, from 16 and 32 points, changes that by −0.01 eV. Extrapolating the basis, by runs with harder PAW files and cutoffs of up to 260 eV on a coarser mesh, and by a remainder that is fitted to higher cutoffs in small cells, changes it by +0.64 eV. The numerical error is about ±0.11 eV, mostly from the basis.", "Spin–orbit coupling changes r²SCAN's gap by under 0.02 eV."]}, "run_times": {"this_property": ["G₀W₀@r²SCAN quasiparticle energies with their ground state, 4 runs (18 atoms): from 11 s (4 k-points, 564 bands, 100 eV screening cutoff) to 38 s (4 k-points, 1,148 bands, 165 eV screening cutoff) on 4 vCPUs (AMD EPYC), summing to 98 s.", "G₀W₀@r²SCAN quasiparticle energies with their ground state, 2 runs (18 atoms): 24 s (32 k-points, 564 bands, 100 eV screening cutoff) and 37 s (4 k-points, 2,201 bands, 260 eV screening cutoff) on 16 vCPUs.", "r²SCAN single point with band energies (18 atoms, 36 k-points, bands at 6 k-points): 18 s on 4 vCPUs (Intel Xeon Platinum 8488C).", "r²SCAN+SOC single point with band energies (18 atoms, 36 k-points, with a search for the band edges over many further k-points): 19 s on 16 vCPUs (Intel Xeon).", "Together these used 29 vCPU-minutes."]}}